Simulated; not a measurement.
{"formula": "GeSe", "space_group": "Pnma", "property": "a dopant's or impurity's charge states, levels and formation energy", "of": {"defect": "interstitial Fe"}, "series": ["Guests between the atoms in GeSe (Pnma)", "Fe between the atoms in different crystals"], "results": {"r²SCAN+rVV10": {"method": {"name": "r²SCAN+rVV10 supercell at one k-point, searched from several starting structures in PBEsol, corrected for its size, and set against HSE06's band edges", "program": "VASP 6.6.1 for the supercells and the alignment of the band edges, and our DFT code for the host's permittivities, gap in HSE06 and competing phases, with our own scripts for the search, the relaxations and the size correction", "known_error": "As it's run here, against 10 measured levels of interstitials (all in Si or Ge), this method was 0.08 eV off on average, or 7% of the gap (18% at worst), where guessing mid-gap is 27% off. Any that it didn't find in the gap (2) count as at its edge. That passed our mark. The tests of the method as it's run here weren't blind: the calculation, and our rules for which values count, were refined after results on those cases had been seen, though nothing was fitted to them. Formation energies were checked only for 8 interstitial 3d metals in Si, and were 0.43 eV (16%) from measured ones on average, and mostly too low.", "formation_energies": "They are VASP's, and aren't shifted to our DFT code's, since no repeat in that code gave one. Only one of the host's elements is set by our DFT code's formation energy of the host. VASP's PAW files here are lighter, and on 247 binary compounds such files' formation energies differed from our DFT code's by 2% on average, but by up to 0.6 eV an ion in oxides."}, "values": {"stable_charges": null, "transition_levels": null, "formation_energy_with_fermi_level_at_valence_band_top_eV": null, "formation_energy_with_fermi_level_in_mid_gap_eV": null}}, "HSE06": {"method": {"name": "HSE06 supercell at one k-point, with the atoms relaxed from where r²SCAN+rVV10 left them after a search in PBEsol, and corrected for its size", "program": "Our DFT code, after the semilocal runs in VASP 6.6.1, with our own scripts for the search, the relaxations and the size correction", "known_error": "As it's run here, against 9 measured levels of interstitials (all in Si or Ge), this method was 0.13 eV off on average, or 12% of the gap (28% at worst), where guessing mid-gap is 26% off. Any that it didn't find in the gap (2) count as at its edge. That missed our pass mark, since it lacked over a fifth of the levels. It gave no value for 1 more. The tests of the method as it's run here weren't blind: the calculation, and our rules for which values count, were refined after results on those cases had been seen, though nothing was fitted to them."}, "values": {"stable_charges": null, "transition_levels": null}}, "DD-RSH-CAM": {"method": {"name": "DD-RSH-CAM supercell at one k-point, with the atoms relaxed from where r²SCAN+rVV10 left them after a search in PBEsol, and corrected for its size", "program": "Our DFT code, after the semilocal runs in VASP 6.6.1, with our own scripts for the search, the relaxations and the size correction", "known_error": "As it's run here, against 9 measured levels of interstitials (all in Si or Ge), this method was 0.23 eV off on average, or 20% of the gap (54% at worst), and mostly too high, where guessing mid-gap is 26% off. Any that it didn't find in the gap (2) count as at its edge. That missed our pass mark, since it lacked over a fifth of the levels. It gave no value for 1 more. The tests of the method as it's run here weren't blind: the calculation, and our rules for which values count, were refined after results on those cases had been seen, though nothing was fitted to them."}, "values": {"stable_charges": null, "transition_levels": null}}}, "explaining_quantities": {"about": "These are for the first supercell, and the charges that came out stable, except those whose energy is only an estimate. Each functional relaxes from the last one's structure, and stops once it's predicted to gain under 8 meV more (16 in r²SCAN, after its first step), so distances may be a few hundredths of an Å off its own minimum, or still the last one's. One k-point can split bonds that should be equal, by as much as 6% for a soft centre in a narrow gap, and so a splitting of that size doesn't show a real distortion. A guest's move off its site may be false too. Orbitals are Kohn–Sham ones at the supercell's one k-point, which misses the band edges, and count from that functional's own valence-band top with no correction for the cell's charge, so they aren't transition levels. The nearest atoms needn't all be bonded.", "host_band_edges_on_r²SCAN+rVV10's_structure_with_the_mean_potentials_aligned": {"r²SCAN+rVV10": {"valence_band_top_eV": 0.0, "conduction_band_bottom_eV": 1.02}, "HSE06": {"valence_band_top_eV": -0.15, "conduction_band_bottom_eV": 1.21}}, "r²SCAN+rVV10": {"moments_and_shares": "within VASP's atomic spheres", "by_charge": {"+2": {"is_settled": false, "nearest_atoms_Å": {"Se": [2.58, 2.61], "Ge": [2.47, 2.61, 2.66]}, "largest_move_of_a_host_atom_Å": 0.83, "the_cell's_moment_μB": 4, "moment_on_the_guest_μB": 3.13, "highest_filled_orbital": {"eV": -0.07, "percent_on_the_guest": 11}, "lowest_empty_orbital": {"eV": 0.69, "percent_on_the_guest": 53}}, "+1": {"is_settled": false, "nearest_atoms_Å": {"Ge": [2.52, 2.58], "Se": [2.53, 2.53, 2.65]}, "largest_move_of_a_host_atom_Å": 0.57, "the_cell's_moment_μB": 3, "moment_on_the_guest_μB": 2.65, "highest_filled_orbital": {"eV": 0.23, "percent_on_the_guest": 76}, "lowest_empty_orbital": {"eV": 1.25, "percent_on_the_guest": 21}}, "0": {"is_settled": false, "nearest_atoms_Å": {"Ge": [2.44, 2.59, 2.66], "Se": [2.46, 2.8]}, "largest_move_of_a_host_atom_Å": 0.71, "the_cell's_moment_μB": 2, "moment_on_the_guest_μB": 2.31, "highest_filled_orbital": {"eV": 0.44, "percent_on_the_guest": 64}, "lowest_empty_orbital": {"percent_on_the_guest": 36}}, "-1": {"is_settled": false, "nearest_atoms_Å": {"Ge": [2.41, 2.5], "Se": [2.58, 2.59]}, "largest_move_of_a_host_atom_Å": 0.81, "the_cell's_moment_μB": 1, "moment_on_the_guest_μB": 1.42, "highest_filled_orbital": {"eV": 0.51, "percent_on_the_guest": 43}, "lowest_empty_orbital": {"eV": 1.28, "percent_on_the_guest": 6}}}}, "HSE06": {"moments_and_shares": "Hirshfeld's and Voronoi's, in our DFT code", "by_charge": {"+2": {"is_settled": false, "nearest_atoms_Å": {"Se": [2.62, 2.62], "Ge": [2.49, 2.64, 2.73]}, "largest_move_of_a_host_atom_Å": 0.75, "the_cell's_moment_μB": 4, "moment_on_the_guest_μB": 3.37, "highest_filled_orbital": {"eV": -0.13, "percent_on_the_guest": 4}, "lowest_empty_orbital": {"eV": 1.41, "percent_on_the_guest": 26}}, "+1": {"is_settled": false, "nearest_atoms_Å": {"Ge": [2.59, 2.63], "Se": [2.55, 2.55, 2.63]}, "largest_move_of_a_host_atom_Å": 0.44, "the_cell's_moment_μB": 3, "moment_on_the_guest_μB": 2.75, "highest_filled_orbital": {"eV": -0.01, "percent_on_the_guest": 55}, "lowest_empty_orbital": {"eV": 1.66, "percent_on_the_guest": 4}}, "0": {"is_settled": false, "nearest_atoms_Å": {"Ge": [2.51, 2.7], "Se": [2.61, 2.77]}, "the_cell's_moment_μB": 2, "moment_on_the_guest_μB": 2.63, "highest_filled_orbital": {"eV": 0.7, "percent_on_the_guest": 14}, "lowest_empty_orbital": {"eV": 1.63, "percent_on_the_guest": 4}}}}}, "structure": {"host": {"relaxed_in": "r²SCAN+rVV10", "relaxed_by": "our DFT code", "cell": {"a": 10.967, "b": 3.797, "c": 4.549}, "sites": [["Ge", "4c", 0.1245, 0.25, 0.1161], ["Se", "4c", 0.3517, 0.25, 0.9891]], "starting_structure": "a measured one from the Crystallography Open Database"}, "defect_in_r²SCAN+rVV10": {"supercell_vectors_Å": [[0.0, -3.797, -9.098], [0.0, -11.391, 0.0], [-10.967, 0.0, -4.549]], "the_16_nearest_atoms_from_the_guest_by_charge_Å": {"+2, not settled": [["Se", 2.17, -0.07, -0.94], ["Ge", -1.43, 0.0, 2.02], ["Se", -1.51, -1.83, -1.03], ["Se", -1.54, 1.86, -0.98], ["Ge", 1.66, 1.84, 0.79], ["Ge", 1.61, -1.97, 0.78], ["Ge", -1.16, 0.04, -2.75], ["Se", -3.79, -0.03, 1.3], ["Se", 1.83, -0.07, 3.7], ["Se", 1.9, 3.72, -0.86], ["Se", -1.53, -1.9, 3.56], ["Ge", -1.16, -3.75, 1.8], ["Se", -1.55, 1.92, 3.55], ["Se", 1.85, -3.84, -0.86], ["Ge", -1.19, 3.82, 1.84], ["Ge", 1.57, 1.79, -3.72]], "+1, not settled": [["Ge", -1.26, 0.1, 1.98], ["Ge", 1.64, -1.82, 0.6], ["Se", 2.25, 0.05, -1.14], ["Se", -1.44, -1.71, -1.19], ["Ge", 1.69, 1.85, 0.59], ["Se", -1.44, 1.92, -1.12], ["Ge", -1.18, 0.15, -2.94], ["Se", -3.64, 0.07, 1.22], ["Se", 1.91, 0.02, 3.62], ["Ge", -1.05, -3.65, 1.76], ["Se", -1.47, -1.81, 3.53], ["Se", -1.49, 2.04, 3.51], ["Se", 1.93, -3.76, -1.01], ["Ge", -3.93, -1.81, -0.52], ["Se", 1.93, 3.82, -1.02], ["Ge", -3.95, 1.93, -0.52]], "0, not settled": [["Ge", -1.41, 0.29, 1.91], ["Se", 2.02, 0.37, -1.22], ["Ge", 1.31, -1.82, 0.97], ["Se", -1.57, -1.65, -0.93], ["Ge", -0.76, 0.26, -2.47], ["Ge", 1.56, 2.05, 0.66], ["Se", -1.51, 2.16, -0.92], ["Se", -3.82, 0.25, 1.25], ["Se", 1.73, -3.58, -0.87], ["Se", 1.76, 0.23, 3.67], ["Ge", -1.26, -3.5, 1.82], ["Se", -1.62, -1.6, 3.52], ["Se", 3.8, -1.58, 1.29], ["Ge", 1.54, 1.99, -3.55], ["Ge", 1.54, -1.7, -3.72], ["Se", -1.6, 2.17, 3.5]], "-1, not settled": [["Ge", -1.4, 0.04, 1.83], ["Ge", 1.48, 1.78, 0.61], ["Ge", 1.1, -1.89, 1.01], ["Se", 2.02, 0.1, -1.32], ["Ge", -0.58, 0.02, -2.43], ["Se", -1.46, -1.9, -0.94], ["Se", -1.53, 1.88, -0.91], ["Se", -3.81, -0.04, 1.16], ["Se", 1.76, -0.04, 3.65], ["Se", 1.66, -3.77, -0.92], ["Ge", 1.57, 1.75, -3.52], ["Se", -1.59, -1.89, 3.43], ["Se", -1.64, 1.89, 3.47], ["Se", 1.78, 3.77, -0.99], ["Se", 3.71, -1.79, 1.2], ["Ge", -1.23, -3.78, 1.74]]}}}, "notes": {"on all the methods": ["Charges from +4 to −2 were calculated, in a supercell of 48 atoms whose images lie 9.9 Å apart. There, at one mean-value k-point, away from Γ, VASP relaxed 46 defect structures with PBEsol, and then, with r²SCAN+rVV10, the best at each charge that the defect held. A relaxation stops, often at its first step in the second functional, once it is predicted to gain under 4 meV more in the first or 8 meV in the second (16 after its first step), and that gain is counted. One that runs out of steps may have up to 50 meV left. The size correction (after Kumagai and Oba) uses a static permittivity of 17 to 22 by axis.", "Only its likeliest places were calculated, so a lower one may have been missed.", "A guest that takes a host atom's site, and leaves that atom between the others, can count as this defect too, but the search often misses such forms. The values aren't compared with those of the two as separate defects, which may cost less.", "Every value leaves out spin–orbit coupling, which in r²SCAN+rVV10 narrows the host's gap by 0.02 eV (2%).", "The host was relaxed with its symmetry kept. On a coarser k-mesh that both codes took, VASP's gap with the supercell's PAW files differs from our DFT code's in HSE06 by −0.004 eV (−0.3%), and in DD-RSH-CAM by +0.037 eV (+2.8%).", "DD-RSH-CAM's share of exact exchange comes from the electronic permittivity in r²SCAN, and wasn't made self-consistent. Fitted to the screening in the random-phase approximation on r²SCAN's bands, its inverse range is 1.23 Å⁻¹.", "The search can miss a lower structure. In the quickest 59 settled defects of a random sample, twelve further random starting structures at each charge that they held lowered the least energy at some Fermi level by over 0.1 eV in 8, in r²SCAN's first supercell, and by up to 1.3 eV (26% of that gap). This record's search had no such random structures.", "These energies are the first supercell's alone, at one k-point. ", "To scale any error here, 0.1 eV is 7.4% of this crystal's gap in HSE06. The tests and other runs of ours that the methods' notes cite mostly used earlier builds of the programs."], "on r²SCAN+rVV10": ["The band edges are HSE06's, by our DFT code, 1.4 eV apart, with the top placed by VASP. Aligned by the mean electrostatic potential, HSE06's valence-band top lies 0.15 eV below r²SCAN+rVV10's, and its conduction-band bottom 0.19 eV above r²SCAN+rVV10's, whose gap is 1.02 eV with the supercell's settings. Unless it is said below, a deep level stays put while those edges move, so its depth changes by that edge's shift.", "The defect's levels aren't settled, since at a charge of +3 a rearrangement reached the far half of the cell. Started from the same rearrangement, the perfect supercell gains nothing that matters in PBEsol, so the rearrangement is the defect's own, and reaches too far for this cell.", "The study goes on without counting those runs of the defect, so none of the numbers below is settled.", "Formation energy, not settled: 1.84 eV with the Fermi level in mid-gap (0.80 eV at the valence-band top and 1.96 eV at the conduction-band bottom), under the conditions of growth that favour the defect most, with a chemical potential, counted from the element at 0 K, of −0.33 eV for Fe, in equilibrium with elemental Ge, solid GeSe₂ from the Materials Project and solid FeSe from the Materials Project. These energies put the crystal 12 meV per atom above its competing phases of other formulas, which is within the functional's error, so it is taken as level with them, which narrows the chemical potentials' range or fixes them.", "At a charge of +2 the defect can capture an electron from the conduction-band bottom, which frees 0.99 eV. Its luminescence isn't settled, since its levels aren't, so these numbers are only for information. The atoms then move, by 4.7 amu^½ Å in mass-weighted distance, and give 0.25 eV to phonons, so the emission peaks at 0.73 eV. Of that relaxation, 0.04 eV is the correction for the cell's size, mostly for the ions' polarisation beyond it. The motion and its forces are only those within the cell. By the forces that set off that motion, the phonons' mean energy is 19 meV, and so the Huang–Rhys factor is 13. That makes the band 0.16 eV wide at half its height in the cold, and 0.28 eV at 300 K. The two states' parabolas cross 0.53 eV up, which is the classical barrier to capture without light. Any error in HSE06's gap passes into these energies.", "At a charge of +4, +3 and −2 at least one starting structure didn't settle, or moved atoms too far out for this cell, and is left out. Where Fe has a partly filled d or f shell, its levels are less sure, since r²SCAN misplaces such a shell.", "These further numbers aren't settled. Another state at a charge of +3 isn't counted, since a rearrangement reached the far half of the cell. If it is counted, then by r²SCAN+rVV10's own states, at +4, +3, +2, +1, 0, −1 and −2, the uncounted state at a charge of +3 misses being stable by 0.43 eV.", "The chemical potentials rest on energies at 0 K in r²SCAN+rVV10, by our DFT code, of the elements, the host and any competing phases, each relaxed within its symmetry and searched for lower magnetic states in small cells. Those phases were picked from lists of known and predicted crystals by earlier calculations and learned potentials' estimates, so one may have been missed. Unmeasured cells that seem to be only the host with a little of the guest weren't counted.", "Only the nearest neighbours are listed, so longer bonds may be left out."], "on HSE06": ["The defect's levels aren't settled, since at a charge of +3 a rearrangement reached the far half of the cell. Started from the same rearrangement, the perfect supercell gains nothing that matters in PBEsol, so the rearrangement is the defect's own, and reaches too far for this cell. The study goes on without counting those runs of the defect, so none of the numbers below is settled.", "Our DFT code then relaxed the perfect cell and 14 of the defect's structures in HSE06, on the same lattice but without dispersion forces. The perfect cell's atoms moved by up to 0.02 Å, which gained 0.01 eV, and the defect's structures were given the same moves beforehand. The valence-band top and the gap of 1.37 eV are HSE06's by our DFT code for the crystal's own cell, whose atoms were relaxed likewise, but on a k-mesh and with its symmetry kept. That widened the gap by 0.01 eV.", "At each structure's end our DFT code searched for a lower electronic state, with the net spin free. The atoms were held in that search, so it can miss a state that is lower only once they have moved. At a charge of 0 the state that counts is that search's, with two unpaired electrons, and lies 1.05 eV below the state with no net spin from which the search began, which is part of its gain on relaxing. At a charge of −2 the state that counts is that search's, with opposed moments and no net spin, and lies 0.30 eV below the state with no net spin from which the search began, which is part of its gain on relaxing.", "As the Fermi level rises through the gap, the defect's charge goes from +2 to +1, then 0. (+2/+1) lies 0.65 eV above the valence-band top and 0.72 eV below the conduction-band bottom. (+1/0) lies 1.20 eV above the valence-band top and 0.17 eV below the conduction-band bottom.", "In HSE06 some of the charge is in a band at a charge of +4, so that state is left out.", "The defect's own relaxation in HSE06 gained 0.06 eV at +3, 0.08 eV at +2, 0.05 eV at +1, 1.10 eV at 0, 0.37 eV at −1 and 0.34 eV at −2.", "At a charge of +2 the defect can capture an electron from the conduction-band bottom, which frees 0.72 eV. Its luminescence isn't settled, since its levels aren't, so these numbers are only for information. The atoms then move, by 4.6 amu^½ Å in mass-weighted distance, and give 0.26 eV to phonons, so the emission peaks at 0.46 eV. Of that relaxation, 0.03 eV is the correction for the cell's size, mostly for the ions' polarisation beyond it. The motion and its forces are only those within the cell. By the forces that set off that motion, the phonons' mean energy is 22 meV, and so the Huang–Rhys factor is 12. That makes the band 0.18 eV wide at half its height in the cold, and 0.28 eV at 300 K. The two states' parabolas cross 0.20 eV up, which is the classical barrier to capture without light. Any error in HSE06's gap passes into these energies.", "At a charge of +4, +3 and −2 at least one starting structure didn't settle, or moved atoms too far out for this cell, and is left out. Where Fe has a partly filled d or f shell, its levels are less sure, since its starting structures and spins come from semilocal functionals, and a hybrid too can misplace such a shell.", "These further numbers aren't settled. Another state at a charge of +3 isn't counted, since a rearrangement reached the far half of the cell before the hybrid's own relaxation. If it is counted, then by HSE06's own states, at +4, +3, +2, +1, 0, −1 and −2, the uncounted state at a charge of +3 misses being stable by 0.28 eV. The energy of so spread a hole depends on the cell. At its one k-point, the perfect crystal's highest filled level lies 0.16 eV below the valence-band top, and the hole gains up to 0.12 eV by exchange with itself.", "Only the nearest neighbours are listed, so longer bonds may be left out."], "on DD-RSH-CAM": ["The defect's levels aren't settled, since at a charge of +3 a rearrangement reached the far half of the cell. Started from the same rearrangement, the perfect supercell gains nothing that matters in PBEsol, so the rearrangement is the defect's own, and reaches too far for this cell. The study goes on without counting those runs of the defect, so none of the numbers below is settled.", "Our DFT code then relaxed the perfect cell and 14 of the defect's structures in DD-RSH-CAM, on the same lattice but without dispersion forces. The perfect cell's atoms moved by up to 0.02 Å, which gained 0.01 eV, and the defect's structures were given the same moves beforehand. The valence-band top and the gap of 1.31 eV are DD-RSH-CAM's by our DFT code for the crystal's own cell, whose atoms were relaxed likewise, but on a k-mesh and with its symmetry kept. That hardly changed the gap. DD-RSH-CAM's share of exact exchange falls from 100% at short range to 8% at long range, which is the inverse of the crystal's electronic permittivity, and is half way between at 0.4 Å.", "At each structure's end our DFT code searched for a lower electronic state, with the net spin free. The atoms were held in that search, so it can miss a state that is lower only once they have moved. At a charge of +1 the state that counts is that search's, with three unpaired electrons, and lies 1.55 eV below the state with one unpaired electron from which the search began, which is part of its gain on relaxing. At a charge of 0 the state that counts is that search's, with four unpaired electrons, and lies 0.56 eV below the state with two unpaired electrons from which the search began, which is part of its gain on relaxing. At a charge of −1 the state that counts is that search's, with three unpaired electrons, and lies 0.62 eV below the state with one unpaired electron from which the search began, which is part of its gain on relaxing.", "Its levels in DD-RSH-CAM aren't settled, since not every run finished soundly.", "That puts (+2/+1) 0.99 eV, (+1/0) 0.35 eV and (0/−1) 0.22 eV below HSE06's conduction-band bottom.", "These further numbers aren't settled. Another state at a charge of +3 isn't counted, since a rearrangement reached the far half of the cell before the hybrid's own relaxation, and some of the charge is in a band. A state at a charge of −2 isn't counted, since our DFT code's search led to an electronic state 3.01 eV lower, for which there is no sound result. If they are counted, then by DD-RSH-CAM's own states, at +4, +3, +2, +1, 0, −1 and −2, (+2/0) lies 0.45 eV below the conduction-band bottom, the uncounted state at a charge of +3 misses being stable by 1.76 eV and the uncounted state at a charge of −2 misses being stable by 2.53 eV. The energy of so spread a hole depends on the cell. At its one k-point, the perfect crystal's highest filled level lies 0.15 eV below the valence-band top, and the hole gains up to 0.14 eV by exchange with itself."]}, "run_times": ["HSE06 single point, with a search for lower states, in our DFT code, 2 runs (48 to 49 atoms): 469 to 1,370 s each on 8 vCPUs (Intel Xeon).", "HSE06 relaxation, with a search for lower states, in our DFT code, 16 runs (48 to 49 atoms): 221 to 6,848 s each on 8 vCPUs (AMD EPYC, Intel Xeon).", "HSE06 band edges of the host in our DFT code, 2 runs (8 atoms): 18 to 19 s each on 16 vCPUs (AMD EPYC).", "HSE06 relaxation of the host's own cell in our DFT code (8 atoms): 38 s on 8 vCPUs (Intel Xeon).", "DD-RSH-CAM single point, with a search for lower states, in our DFT code (48 atoms): 608 s on 8 vCPUs (Intel Xeon).", "DD-RSH-CAM relaxation, with a search for lower states, in our DFT code, 15 runs (48 to 49 atoms): 632 to 37,841 s each on 8 vCPUs (AMD EPYC, Intel Xeon).", "DD-RSH-CAM band edges of the host in our DFT code, 2 runs (8 atoms): 24 to 34 s each on 16 vCPUs (AMD EPYC).", "DD-RSH-CAM relaxation of the host's own cell in our DFT code (8 atoms): 96 s on 8 vCPUs (Intel Xeon)."]}